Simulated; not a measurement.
{"formula": "InSb", "space_group": "Cmcm", "property": "electron–phonon coupling and superconductivity", "method": {"name": "Harmonic phonons and their coupling to the electrons by linear response in PBEsol, with spin–orbit coupling, and then the isotropic Eliashberg equations, with an assumed μ* of 0.13, the conventional value (arXiv:cond-mat/9604124), which we take at the phonons' root mean square energy", "program": "dft", "known_error": "In our tests on 11 heavy superconductors it gave 0.4 to 3.4 times the measured transition temperatures, and typically 0.8 times."}, "notes": ["The mesh of phonons stands for a supercell 13 Å wide. The electrons' smearing of 0.4 eV, with which the phonons were calculated, can hide a weak charge-density wave. For the sums over the Fermi surface, the phonons and their coupling were interpolated onto a much denser mesh.", "Our own script gets the gap at 0 K, which is Δ and not 2Δ, from the isotropic transition by Mitrović's fit, the coherence length from that gap, and the penetration depth from λ and the plasma energy, as means over directions for a crystal without defects.", "It's in PBEsol since we don't run r²SCAN's linear response with spin–orbit coupling.", "The remaining notes are on the crystal's structure and ground state.", "A real form can lie above another if it is made at high pressure or temperature. DFT can also misrank two forms, as r²SCAN puts rutile above anatase, and hcp Co above bcc."], "values": {"electron_phonon_coupling_lambda": 0.61, "lambda_by_the_element_that_moves": {"In": 0.31, "Sb": 0.3}, "three_lowest_branches_share_of_lambda_percent": 18, "most_strongly_coupled_share_of_the_zone_that_gives_half_of_lambda_percent": 44, "superconducting_temperature_K": 1.3, "superconducting_temperature_at_other_mu_star_K": {"0.10": 1.9, "0.16": 0.83}, "superconducting_temperature_anisotropic_K": 1.3, "superconducting_temperature_by_mcmillans_formula_K": 1.5, "superconducting_temperature_by_allen_and_dynes_formula_K": 1.5, "superconducting_gap_meV": 0.2, "gap_spread_percent": 31, "london_penetration_depth_nm": 43, "coherence_length_nm": 650, "sommerfeld_coefficient_with_phonon_enhancement_mJ_per_K2_per_mol_of_formula_units": 2.6, "states_of_both_spins_at_fermi_level_per_eV_per_atom": 0.35, "plasma_energy_eV": 5.8, "root_mean_square_fermi_speed_1e6_m_per_s": 1.0, "coupling_weighted_logarithmic_mean_phonon_energy_meV": 7.5, "coupling_weighted_root_mean_square_phonon_energy_meV": 9.7, "lambda_times_mean_square_phonon_energy_meV2": 58, "phonon_energy_below_which_half_of_lambda_lies_meV": 7.8, "highest_phonon_energy_meV": 18}, "measured": ["Measured on InSb (like A5): superconducting temperature 4.8 K (metastable, quenched from 170 kbar into liquid N2).", "Measured on InSb (like A5): superconducting temperature 4.8 K (metastable, quenched from 170 kbar into liquid nitrogen)."], "structure": {"cell": {"a": 6.008, "b": 6.187, "c": 18.036}, "sites": [["In", "4c", 0, 0.0574, 0.25], ["In", "8f", 0, 0.4291, 0.0891], ["Sb", "4c", 0, 0.5546, 0.25], ["Sb", "8f", 0, 0.0707, 0.576]], "relaxed_in": "r²SCAN+rVV10", "starting_structure": "a calculated one from the Materials Project"}, "ground_state": {"method": "r²SCAN+rVV10", "program": "dft", "energy_above_hull_meV_per_atom": 136, "magnetic_order": "none"}, "notes_on_the_results": {"notes": ["The values aren't for the structure given, but for the one to which it relaxes again in PBEsol without dispersion forces or spin–orbit coupling, where its volume is 3.0% smaller, its cell's proportions change by 4% and its atoms move by up to 0.17 Å.", "The anisotropic transition temperature is from equations that let the gap vary over the Fermi surface, and follow the density of states away from the Fermi level. At a quarter of that temperature, the middle 90% of the states at the Fermi level have gaps of 0.17 to 0.23 meV, a spread of 31% of their mean.", "With an eighth of the points on the mesh for the Fermi surface, λ comes out within 1%, and the transition within 0.1 K. The full mesh's density of states is within 3% of the converged one. The phonons' own mesh wasn't refined. The phonons were calculated directly at none of the wavevectors that would double the primitive cell, so an instability there could be missed.", "The remaining notes are on the crystal's structure and ground state.", "The crystal lies 136 meV per atom above another structure of this formula, a measured one (COD 9008853) in space group F-43m."]}, "run_times": {"this_property": ["PBEsol single point, 2 runs (12 atoms): 7 s (32 k-points) and 27 s (288 k-points) on 4 vCPUs (Intel Xeon 6975P-C).", "PBEsol relaxation (12 atoms, 144 k-points, 12 steps): 67 s on 4 vCPUs (Intel Xeon 6975P-C).", "PBEsol relaxation (12 atoms, 288 k-points, 6 steps): 4 s on one H100 GPU.", "PBEsol+SOC DFPT electron–phonon coupling with its ground state, Boltzmann resistivity and Eliashberg equations (12 atoms, 243 k-points, 9-point q-mesh, 4,608-point fine k- and q-mesh): 63 min on 60 vCPUs (AMD EPYC).", "Together these used 63 vCPU-hours and 4 s of an H100."]}}